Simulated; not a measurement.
{"formula": "NaCa2Si3O8(OH)", "space_group": "P-1", "property": "point defect", "of": {"defect": "H vacancy"}, "method": {"name": "HSE06 supercell at one k-point, with the atoms held where r²SCAN left them after a search in PBEsol, and corrected for its size", "program": "VASP 6.6.1, with our DFT code for the band gap and the permittivities, and pydefect 0.10.1 for the correction"}, "notes": ["Charges from +1 to −1 were calculated, in a supercell of 96 atoms whose images lie 10.0 Å apart. There, at one mean-value k-point, away from Γ, VASP relaxed seven defect structures with PBEsol, and then, with r²SCAN, the best at each charge that the defect held. A relaxation stops, often at its first step in the second functional, once it is predicted to gain under 4 meV more in the first or 8 meV in the second, and that gain is counted. One that runs out of steps may have up to 50 meV left. The size correction (after Kumagai and Oba) uses a static permittivity of 5.9 to 8.0 by axis.", "The remaining notes are on the crystal's structure and ground state.", "The gap in r²SCAN is typically 20 to 30% too narrow, by our tests."], "caution": "Some of these results are doubtful; see the notes after them.", "structure": {"cell": {"a": 7.027, "b": 7.033, "c": 7.971, "alpha": 102.44, "beta": 95.27, "gamma": 90.71}, "sites": [["Na", "2i", 0.1579, 0.2444, 0.4459], ["Ca", "2i", 0.3572, 0.9049, 0.1441], ["Ca", "2i", 0.3588, 0.4159, 0.1528], ["H", "2i", 0.032, 0.1354, 0.1639], ["Si", "2i", 0.1536, 0.5466, 0.784], ["Si", "2i", 0.1637, 0.0989, 0.7797], ["Si", "2i", 0.3552, 0.7645, 0.5486], ["O", "2i", 0.0405, 0.9946, 0.1858], ["O", "2i", 0.0431, 0.3464, 0.1808], ["O", "2i", 0.1137, 0.3085, 0.7346], ["O", "2i", 0.2256, 0.5895, 0.6022], ["O", "2i", 0.2263, 0.9644, 0.5986], ["O", "2i", 0.3224, 0.6038, 0.9388], ["O", "2i", 0.3267, 0.1125, 0.936], ["O", "2i", 0.3746, 0.7132, 0.3458], ["O", "2i", 0.4461, 0.2028, 0.3296]], "relaxed_in": "r²SCAN", "starting_structure": "a measured one from the Crystallography Open Database"}, "values": {"host_band_gap_eV": 6.76, "stable_charges": [1, 0, -1], "transition_levels": [{"charges": "+1/0", "above_valence_band_eV": 0.77, "below_conduction_band_eV": 5.99}, {"charges": "0/-1", "above_valence_band_eV": 1.67, "below_conduction_band_eV": 5.09}]}, "ground_state": {"method": "r²SCAN", "program": "our DFT code", "energy_above_hull_meV_per_atom": 0, "magnetic_order": "none"}, "notes_on_the_results": {"notes": ["VASP then ran HSE06 on three of the defect's structures and on the perfect cell, with the atoms held. Those are the states that were stable in r²SCAN or might become so, and the hybrid hasn't tested any other charge. The valence-band top is the perfect cell's highest level, moved by r²SCAN's step from its k-point to the true top, and the gap of 6.8 eV is HSE06's by our DFT code.", "As the Fermi level rises through the gap, the defect's charge goes from +1 to 0, then −1. (+1/0) lies 0.77 eV above the valence-band top and 5.99 eV below the conduction-band bottom. (0/−1) lies 1.67 eV above the valence-band top and 5.09 eV below the conduction-band bottom.", "Counting from the valence-band top, the study from r²SCAN's energies, in the same gap, has (+1/0) at 0.51 eV; (0/−1) at 1.85 eV.", "At a charge of −1, its nearest O (at first 1.04 Å away) moves about 0.15 Å outwards. At a charge of 0, with one unpaired electron and 92% of the atoms' spin on two O, its nearest O (at first 1.04 Å away) moves by under 0.05 Å on average. At a charge of +1, its nearest O (at first 1.04 Å away) moves about 0.4 Å inwards, and two O have formed a bond of 1.54 Å.", "At a charge of +1, HSE06 leaves a force of 1.1 eV/Å, net of any in the perfect cell, on an atom, so that state might gain up to some tenths of an eV by relaxing.", "In the study in r²SCAN, the last hole at a charge of +1 is bound hardly more deeply, if at all, than one that traps itself in the perfect crystal, which gains 1.15 eV with its self-interaction avoided. So it may belong or pass to the host, and that charge may not be stable. HSE06 often makes so wide a gap too narrow, by a few tenths of an eV or, in the widest, by over 2 eV, so levels may lie further from one edge or both than is given, and one just inside the true gap may be missed."], "on_the_method": {"known_error": "This sort of defect wasn't checked systematically, but donors' levels deeper than 0.1 eV were 0.3 eV from measured ones on average, and anion vacancies' 0.5 eV."}}, "run_times": {"this_property": ["Our DFT code, r²SCAN single point (32 atoms, 24 k-points): 13 s on 4 vCPUs (Intel Xeon 6975P-C).", "Our DFT code, HSE06 single point with band energies (32 atoms, 18 k-points, bands at 3 k-points): 2.7 min on 16 vCPUs (AMD EPYC).", "Our DFT code, r²SCAN single point with band energies (32 atoms, 48 k-points, bands at 4 k-points): 10 s on 16 vCPUs (AMD EPYC).", "Our DFT code, r²SCAN DFPT Γ-point phonons, permittivity and Born charges with their ground state (32 atoms, 24 k-points, further k-points of its own for the field's response): 69 s on 16 vCPUs (AMD EPYC).", "pydefect, finite-size charge corrections, 8 runs: 3 s each on 4 vCPUs (AMD EPYC), summing to 24 s.", "Its runs, timed or not, include those on the perfect crystal, and the semilocal search for the defect's structures."]}}